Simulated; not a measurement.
{"formula": "Cs2Ag2BaCl6", "space_group": "C2/m", "property": "electric field gradients and quadrupole couplings", "method": {"name": "r²SCAN+rVV10", "program": "dft", "known_error": "In our tests on 74 crystals, 83 quadrupole couplings of various elements lay typically 10% from the measured ones, and within 25% four times in five, though small ones can be far off."}, "notes": ["The gradients are for atoms at rest. Vzz is the tensor's principal value of largest size. A coupling is the size of eQVzz/h, for the isotope's tabulated quadrupole moment Q (Stone, IAEA, INDC(NDS)-0833, 2021). A site's number counts its element's sites in the structure's order.", "The remaining notes are on the crystal's structure and ground state.", "r²SCAN+rVV10 puts Cu's and Ag's filled d levels too high, so such a compound's gap is typically 1 to 2 eV too narrow, and can close."], "structure": {"cell": {"a": 14.325, "b": 7.583, "c": 7.668, "beta": 116.9}, "sites": [["Cs", "4i", 0.2375, 0, 0.6929], ["Ag", "4i", 0.4263, 0, 0.3025], ["Ba", "2a", 0, 0, 0], ["Cl", "4i", 0.2351, 0, 0.1458], ["Cl", "8j", 0.0578, 0.2614, 0.3281]], "relaxed_in": "r²SCAN+rVV10", "starting_structure": "a calculated one from the Alexandria database"}, "values": {"sites": {"Cs": {"Vzz_1e21_V_per_m2": -0.81, "asymmetry": 0.62, "isotope": "133Cs", "quadrupole_coupling_size_MHz": 0.067, "highest_NQR_line_MHz": 0.014}, "Ag": {"Vzz_1e21_V_per_m2": 12.7, "asymmetry": 0.63}, "Ba": {"Vzz_1e21_V_per_m2": -8.21, "asymmetry": 0.65, "isotope": "137Ba", "quadrupole_coupling_size_MHz": 46.8, "highest_NQR_line_MHz": 25.0}, "Cl1": {"Vzz_1e21_V_per_m2": 8.47, "asymmetry": 0.03, "Vzz_axis": "towards a neighbouring Ag", "isotope": "35Cl", "quadrupole_coupling_size_MHz": 16.7, "highest_NQR_line_MHz": 8.37}, "Cl2": {"Vzz_1e21_V_per_m2": 6.01, "asymmetry": 0.52, "Vzz_axis": "towards a neighbouring Ag", "isotope": "35Cl", "quadrupole_coupling_size_MHz": 11.9, "highest_NQR_line_MHz": 6.2}}}, "ground_state": {"method": "r²SCAN+rVV10", "program": "dft", "energy_above_hull_meV_per_atom": 87, "magnetic_order": "none"}, "notes_on_the_results": {"notes": ["By Löwdin's projections, Cl1's p orbital along the axis of Vzz holds 1.77 electrons, and the two across it 1.88 each on average; Cl2's p orbital along the axis of Vzz holds 1.80 electrons, and the two across it 1.87 each on average. These counts move charge from anions to cations, so they compare only between sites with like neighbours, and to about 0.03 electron. In our tests an imbalance of under 0.2 electron followed the gradient poorly."]}, "run_times": {"this_property": ["r²SCAN+rVV10 single point with electric field gradients (11 atoms, 120 k-points): 11 s on 16 vCPUs (Intel Xeon).", "r²SCAN+rVV10 single point (11 atoms, 120 k-points): 18 s on 16 vCPUs (Intel Xeon).", "Together these used 7.7 vCPU-minutes."]}}